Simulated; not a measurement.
{"formula": "Ti2Si", "space_group": "P6_3/mmc", "property": "orbital make-up of the electronic states", "method": {"name": "r²SCAN, with Löwdin's projections of the states", "program": "our DFT code", "known_error": "In our tests on 61 crystals, our DFT code and VASP agreed within 0.05 eV on a centre and 1 point on a share nine times in ten, but another choice of orbitals often changes a share by 10 to 60% of itself, and typically moves a centre by 0.1 eV, or by 0.3 for an early metal's d and 0.7 for a metal's p."}, "notes": ["Our DFT code projects the states on free atoms' orbitals, made orthogonal by Löwdin's method, and our own script averages over energy, so counts and shares are approximate.", "A shell's centre is the mean energy of the middle 80% of its filled states, over all its element's atoms, and its marks are the means around their 10% and 90% points. Its count includes its share of the bonds, so a formally empty shell has one too.", "Energies are from the Fermi level, and states are counted down to −17 eV. A shell may have gaps between its marks, so its centre is a mean and needn't be a level. Weight in a distant band can pull a mark far out, and the centre too.", "Densities of states are of both spins, and are converged to about 5%, except beside narrow peaks and in dips. Those at the Fermi level are averaged over about 0.1 eV, so beside a steep edge they take in its tail.", "The rest of the states lies in shells that aren't named, such as most elements' outer s, or in no orbital, as between the atoms. Most metals' empty p shells aren't projected on, so their neighbours' counts and shares take in part of that weight."], "caution": "The crystal's structure or ground state is in some doubt; see the notes after the results.", "structure": {"cell": {"a": 4.424, "c": 5.297}, "sites": [["Ti", "2a", 0, 0, 0], ["Ti", "2c", "1/3", "2/3", 0.25], ["Si", "2d", "1/3", "2/3", 0.75]], "relaxed_in": "r²SCAN", "starting_structure": "a calculated one from the Alexandria database"}, "values": {"filled_shells": {"Ti 3d": {"electrons_per_atom": 3.0, "centre_eV": -1.71, "lower_mark_eV": -4.7, "upper_mark_eV": -0.4}, "Si 3p": {"electrons_per_atom": 3.2, "centre_eV": -3.39, "lower_mark_eV": -5.0, "upper_mark_eV": -1.9}}, "states_at_the_fermi_level_per_eV_per_atom": 0.11, "mean_states_per_eV_per_atom_in_ranges_from_the_fermi_level": {"−1.5 to 0 eV": 0.86, "−0.3 to 0 eV": 0.53, "0 to 0.3 eV": 0.28, "0 to 1.5 eV": 0.88}, "shares_at_the_fermi_level_percent": {"Ti 3d": 87, "Si 3p": 3, "the rest": 10}, "states_at_the_fermi_level_per_eV_per_atom_of_its_element": {"Ti 3d": 0.15, "Si 3p": 0.011}}, "ground_state": {"method": "r²SCAN", "program": "our DFT code", "energy_above_hull_meV_per_atom": 57, "magnetic_order": "antiferromagnetic", "kind_of_order_is_decided_in_this_method": false}, "notes_on_the_results": {"notes": ["Within 1.5 eV of the Fermi level the density of states, per eV and atom and averaged over about 0.1 eV, is highest (1.27) at +1.45 eV. Within 1.5 eV of the Fermi level it is lowest (0.096) at +0.05 eV.", "The remaining notes are on the crystal's structure and ground state.", "The crystal lies 57 meV per atom above another structure of this formula, one built by analogy with a form of Hf₂Si, in space group I4/mcm.", "The magnetic order is undecided, since the lowest states are too close to rank with confidence. Only some starts reach its moments, and DFT often gives such a metal moments that the real one lacks, so this one's may not be real."]}, "run_times": {"this_property": ["Our DFT code, r²SCAN single point with density of states (12 atoms, 324 k-points, 2,023-point k-mesh for the density of states, spin-polarised): 30 s on 16 vCPUs (AMD EPYC)."]}}